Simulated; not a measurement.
{"formula": "ScOs3B4", "space_group": "Cmcm", "property": "plasma frequency and Fermi velocity", "method": {"name": "r²SCAN", "program": "The DFT code and BoltzTraP2 26.3.1", "known_error": "In our tests on 28 metals, its plasma frequencies missed the measured ones by 13% in the median and were mostly too high, most of all in the magnets Fe and FeSn, at 1.7 and 2.6 times the measured."}, "notes": ["BoltzTraP2 interpolated the bands from 555 irreducible k-points. The sums over the Fermi surface are at 300 K, without spin–orbit coupling. The plasma frequency is Drude's, unscreened. All electrons are taken to have one mean free path λ, which isn't calculated. Correlations that make electrons heavier are left out."], "values": {"plasma_frequency_eV": 2.72, "rms_fermi_velocity_1e5_m_per_s": 3.89, "resistivity_times_mean_free_path_1e-16_ohm_m2": 27.7, "lowest_plasma_frequency_eV": 0.71, "highest_plasma_frequency_eV": 3.35, "resistivity_times_mean_free_path_along_best_axis_1e-16_ohm_m2": 17.6, "resistivity_times_mean_free_path_along_worst_axis_1e-16_ohm_m2": 330}, "structure": {"cell": {"a": 2.947, "b": 11.804, "c": 9.816}, "sites": [["Sc", "4a", 0, 0, 0], ["Os", "4c", 0, 0.4887, 0.25], ["Os", "8f", 0, 0.2986, 0.6083], ["B", "4c", 0, 0.1288, 0.25], ["B", "4c", 0, 0.8503, 0.25], ["B", "8f", 0, 0.3433, 0.1084]], "relaxed_in": "r²SCAN", "starting_structure": "a measured one from the Crystallography Open Database"}, "ground_state": {"method": "r²SCAN", "program": "dft", "energy_above_hull_meV_per_atom": 27, "magnetic_order": "none"}, "notes_on_the_results": {"notes": ["The plasma frequency is 3.35 eV along a, 3.25 along c and 0.71 along b, with a root mean square of 2.72. On their own k-mesh, these sums have 0.20 states per eV and atom at the Fermi level.", "The resistivity times λ is 17.6 × 10⁻¹⁶ Ω m² along c, 20.7 along a and 330 along b, with a harmonic mean of 27.7."]}, "run_times": {"this_property": ["r²SCAN single point with band energies, 5 runs (16 atoms, 324 k-points): from 11 s (bands at 106 k-points) to 22 s (bands at 555 k-points) on 16 vCPUs (AMD EPYC), summing to 76 s.", "BoltzTraP2, band interpolation and Boltzmann transport, 3 runs (16 atoms, 3 bands): from 4 s (106 irreducible k-points) to 5 s (555 irreducible k-points) on 4 vCPUs (AMD EPYC), summing to 13 s.", "Together these used 21 vCPU-minutes."]}}